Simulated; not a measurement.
{"formula": "Fe2Pt3Zn", "space_group": "P4/mmm", "property": "relaxed structure and formation energy", "method": {"name": "r²SCAN", "program": "our DFT code", "known_error": "On magnetic metals in our tests, it missed measured formation enthalpies by 0.08 eV per atom and volumes by 2% on average. Its competing phases and elements may have used any of our builds. Put on one zero, their energies agreed within 0.13 meV per atom in nine of ten, but about one magnetic run in fifty ended in another state."}, "notes": ["A learned potential took the relaxation's first steps, and DFT finished it. No distortion of lower symmetry was looked for, except any that an order of spins or orbitals brings, so the crystal may be unstable against one.", "The values with spin–orbit coupling rest on a further run, with no atom moved and the spins started along c. All the others leave it out. In our tests on six compounds, our DFT code and VASP differed by 0.01 eV per atom on average in the coupling's effect on the formation energy.", "The hull is built from a list of measured and predicted phases of these elements, in the same method. Most of those were relaxed by a learned potential and then loosely by DFT, which in a few left the potential's cell as it was.", "In our tests the cohesive energies of 22 transition metals missed by 0.4 eV per atom on average, and a compound carries its elements' errors in proportion.", "The states at the Fermi level are averaged over about 0.1 eV.", "A label such as Pt1 counts that element's sites, in the structure's order.", "The formation energy is relative to ferromagnetic bcc Fe, fcc Pt and hcp Zn.", "Our list of phases has no other structure of this formula, so none was compared.", "r²SCAN puts the magnetic metals Cr, Fe and Co too low in energy beside many of their compounds, so one that has been made can seem unstable, most of all where that element is among its competing phases. In our tests, the formation energies of CoSb, Co₂P, Zr₂Co, HfCo₂, FeGe, FeSi and Cr₃Si lay about 0.1 to 0.2 eV per atom above measured ones, but those of Pt's alloys with Cr or Fe (CrPt₃, FePt, FePt₃ and Fe₃Pt) lay about as far below.", "r²SCAN can give a metal moments that are too large, or that the real one lacks, and can choose the wrong order."], "values": {"formation_energy_eV_per_atom": -0.433, "energy_above_hull_meV_per_atom": 5, "cohesive_energy_eV_per_atom": 5.07, "band_gap_eV": 0.0, "states_at_fermi_level_per_eV_per_atom": 0.46, "unenhanced_sommerfeld_coefficient_mJ_per_K2_per_mol_of_atoms": 1.08, "density_g_per_cm3": 15.07, "volume_Å3_per_atom": 14.0, "magnetic_order": "ferromagnetic", "kind_of_order_is_decided_in_this_method": true, "net_moment_μB_per_formula_unit": 7.31, "formation_energy_with_spin_orbit_eV_per_atom": -0.413, "band_gap_with_spin_orbit_eV": 0.0, "states_at_fermi_level_with_spin_orbit_per_eV_per_atom": 0.47, "dimensions_of_bonding": 3, "is_polar": false, "nearest_neighbours_Å": {"Fe–Pt": 2.67, "Pt–Zn": 2.67}, "neighbours": {"Fe": "8 Pt (4 at 2.67 and 4 at 2.68 Å) and 4 Fe at 2.77 Å [cuboctahedron]", "Pt1": "8 Fe at 2.68 Å and 4 Pt at 2.77 Å [cuboctahedron]", "Pt2": "4 Fe at 2.67 Å, 4 Zn at 2.67 Å and 4 Pt at 2.77 Å [cuboctahedron]", "Zn": "8 Pt at 2.67 Å and 4 Zn at 2.77 Å [cuboctahedron]"}, "shortest_distances_of_other_pairs_Å": {"Fe–Zn": 3.63}, "lowest_mixture_of_other_formulas": [{"formula": "FePt", "space_group": "P4/mmm", "share_of_atoms": 0.667, "formation_energy_eV_per_atom": -0.341, "structure_is_from": "the Materials Project"}, {"formula": "PtZn", "space_group": "P4/mmm", "share_of_atoms": 0.333, "formation_energy_eV_per_atom": -0.632, "structure_is_from": "the Materials Project"}], "energy_above_that_mixture_meV_per_atom": 5}, "structure": {"cell": {"a": 2.773, "c": 10.923}, "sites": [["Fe", "2g", 0, 0, 0.1676], ["Pt", "1c", 0.5, 0.5, 0], ["Pt", "2h", 0.5, 0.5, 0.3335], ["Zn", "1b", 0, 0, 0.5]], "relaxed_in": "r²SCAN", "before_relaxation": {"source": "a calculated one from the Alexandria database", "space_group": "P4/mmm", "cell": {"a": 2.782, "c": 11.045}, "sites": [["Fe", "2g", 0, 0, 0.1666], ["Pt", "1c", 0.5, 0.5, 0], ["Pt", "2h", 0.5, 0.5, 0.3315], ["Zn", "1b", 0, 0, 0.5]]}}, "notes_on_the_results": {"notes": ["The relaxed crystal is itself among the listed phases, one from Alexandria."]}, "run_times": {"relaxation_and_ground_state": ["The learned potential PET-OMat, first guess at the structure, which DFT may not use (6 atoms): 11 s on 4 vCPUs (AMD EPYC).", "Our DFT code, r²SCAN single point, 11 runs: from 7 s (6 atoms, 128 k-points, spin-polarised) to 27 s (12 atoms, 256 k-points, spin-polarised, light settings) on 4 vCPUs (AMD EPYC), summing to 3.0 min.", "Our DFT code, r²SCAN single point, 7 runs (spin-polarised): from 9 s (12 atoms, 256 k-points, light settings) to 28 s (24 atoms, 128 k-points, light settings) on 16 vCPUs (AMD EPYC), summing to 1.8 min.", "Our DFT code, r²SCAN relaxation, 5 runs (spin-polarised): from 10 s (6 atoms, 484 k-points, 5 steps) to 22 s (12 atoms, 224 k-points, 5 steps) on 16 vCPUs (AMD EPYC), summing to 84 s.", "Our DFT code, r²SCAN single point, 2 runs (12 atoms, 256 k-points, spin-polarised, light settings): 45 to 50 s each on 4 vCPUs (AMD EPYC).", "Our DFT code, r²SCAN single point with band energies (6 atoms, 1,296 k-points, bands at 241 k-points, spin-polarised): 16 s on 16 vCPUs (AMD EPYC).", "Our DFT code, r²SCAN single point with density of states (6 atoms, 363 k-points, 2,904-point k-mesh for the density of states, spin-polarised): 10 s on 16 vCPUs (AMD EPYC).", "Our DFT code, r²SCAN+SOC single point with density of states (6 atoms, 363 k-points, 2,904-point k-mesh for the density of states): 26 s on 16 vCPUs (AMD EPYC).", "Together these used 84 vCPU-minutes."]}}